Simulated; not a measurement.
{"formula": "C26H30N2NiO4P2S4", "space_group": "P-1", "property": "Bader charges", "method": {"name": "r²SCAN+rVV10, with Bader's analysis of the density", "program": "our DFT code", "known_error": "In our tests on over 100 crystals, our DFT code's and VASP's mean charges of an element differed by 0.01 e in the median, and by about 0.3 e at most, in perchlorates, where our DFT code's match a calculation with all the electrons."}, "notes": ["Sites are numbered by element in the order of the structure's list, and are given only where an element's atoms differ by 0.05 e or more.", "A Bader charge is not an oxidation state: in a salt it's usually smaller, and in an alloy it also counts how the atoms share the space.", "Our own script averages the atoms' charges, and gives any maximum of the density on a bond between two like atoms of a non-metal or metalloid to those atoms.", "The remaining notes are on the crystal's structure and ground state.", "Without a U, the gap in r²SCAN+rVV10 of a compound with moments on an open d shell can be several times too narrow.", "r²SCAN+rVV10 can choose the wrong magnetic order, or give one to a crystal that really has none."], "caution": "The crystal's structure or ground state is in some doubt; see the notes after the results.", "structure": {"cell": {"a": 6.851, "b": 9.104, "c": 12.165, "alpha": 76.25, "beta": 75.37, "gamma": 82.26}, "sites": [["N", "2i", 0.1109, 0.1753, 0.045], ["H", "2i", -0.0022, 0.0976, 0.3282], ["H", "2i", 0.0595, 0.5133, 0.8454], ["H", "2i", 0.0569, 0.5523, 0.3917], ["H", "2i", 0.079, 0.7001, 0.5324], ["H", "2i", 0.1333, 0.9773, 0.4285], ["H", "2i", 0.1746, 0.7245, 0.9029], ["H", "2i", 0.2238, 0.9852, 0.2768], ["H", "2i", 0.3102, 0.498, 0.1337], ["H", "2i", 0.2905, 0.2626, 0.4524], ["H", "2i", 0.3976, 0.0734, 0.4543], ["H", "2i", 0.4077, 0.0947, -0.0048], ["H", "2i", 0.4596, 0.2837, 0.7549], ["H", "2i", 0.4322, 0.2085, 0.32], ["H", "2i", 0.4094, 0.4651, 0.3163], ["H", "2i", 0.4506, 0.7055, 0.9488], ["Ni", "1a", 0, 0, 0], ["C", "2i", 0.0154, 0.716, 0.9115], ["C", "2i", 0.0496, 0.4008, 0.1216], ["C", "2i", 0.0857, 0.4667, 0.624], ["C", "2i", 0.0888, 0.9904, 0.3468], ["C", "2i", 0.1592, 0.6082, 0.5824], ["C", "2i", 0.1925, 0.3479, 0.6868], ["C", "2i", 0.2555, 0.4065, 0.1096], ["C", "2i", 0.3093, 0.1819, 0.0328], ["C", "2i", 0.3408, 0.635, 0.6046], ["C", "2i", 0.3748, 0.3747, 0.7069], ["C", "2i", 0.3873, 0.2949, 0.0641], ["C", "2i", 0.4187, 0.1917, 0.4136], ["C", "2i", 0.449, 0.5173, 0.6667], ["P", "2i", 0.0824, 0.1705, 0.7507], ["O", "2i", 0.0305, 0.1347, 0.6381], ["O", "2i", 0.3986, 0.7775, 0.5633], ["S", "2i", 0.1759, 0.8076, 0.1303], ["S", "2i", 0.2762, 0.0143, 0.8192]], "relaxed_in": "r²SCAN+rVV10", "starting_structure": "a measured one from the Crystallography Open Database"}, "values": {"mean_charges_e": {"N": -1.33, "H": 0.07, "Ni": 1.02, "C": 0.12, "P": 2.65, "O": -1.26, "S": -0.95}, "charges_of_unlike_sites_e": {"H1": 0.05, "H2": 0.09, "H3": 0.06, "H4": 0.08, "H5": 0.05, "H6": 0.07, "H7": 0.07, "H8": 0.08, "H9": 0.04, "H10": 0.06, "H11": 0.08, "H12": 0.1, "H13": 0.04, "H14": 0.05, "H15": 0.06, "C1": 0.53, "C2": -0.02, "C3": -0.04, "C4": 0.41, "C5": -0.02, "C6": -0.69, "C7": -0.05, "C8": 0.54, "C9": 0.54, "C10": -0.03, "C11": -0.03, "C12": 0.45, "C13": -0.03, "O1": -1.36, "O2": -1.16}, "mean_basin_volumes_Å3": {"N": 12.2, "H": 6.3, "Ni": 10.2, "C": 10.8, "P": 6.7, "O": 15.0, "S": 30.4}}, "ground_state": {"method": "r²SCAN+rVV10", "program": "our DFT code", "energy_above_hull_meV_per_atom": 207, "magnetic_order": "ferromagnetic", "kind_of_order_is_decided_in_this_method": false}, "notes_on_the_results": {"notes": ["The remaining notes are on the crystal's structure and ground state.", "Its volume ends 6% smaller than in the measured structure from which it began. The calculation leaves out thermal and zero-point expansion.", "The magnetic order is undecided, since the lowest states are too close to rank with confidence.", "The gap depends on the order: in r²SCAN+rVV10 and on the same k-points, another state, with opposed spins and no net moment, has a gap that is 0.05 eV wider."]}, "run_times": {"this_property": ["Our DFT code, r²SCAN+rVV10 single point with Bader charges (69 atoms, 72 k-points, spin-polarised): 4.8 min on 16 vCPUs (Intel Xeon)."]}}